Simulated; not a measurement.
{"formula": "CsSb2", "space_group": "C2/m", "property": "orbital make-up of the electronic states", "method": {"name": "r²SCAN+rVV10, with Löwdin's projections of the states", "program": "our DFT code", "known_error": "In our tests on 61 crystals, our DFT code and VASP agreed within 0.05 eV on a centre and 1 point on a share nine times in ten, but another choice of orbitals often changes a share by 10 to 60% of itself, and typically moves a centre by 0.1 eV, or by 0.3 for an early metal's d and 0.7 for a metal's p."}, "notes": ["Our DFT code projects the states on free atoms' orbitals, made orthogonal by Löwdin's method, and our own script averages over energy, so counts and shares are approximate.", "A shell's centre is the mean energy of the middle 80% of its filled states, over all its element's atoms, and its marks are the means around their 10% and 90% points. Its count includes its share of the bonds, so a formally empty shell has one too.", "Energies are from the valence-band top, and states are counted down to −17 eV. A shell may have gaps between its marks, so its centre is a mean and needn't be a level. Weight in a distant band can pull a mark far out, and the centre too.", "The shares of the highest filled and the lowest empty state are means over any states that are degenerate with them. Those within 0.3 eV can differ, since a flatter band nearby can outweigh that state.", "The rest of the states lies in shells that aren't named, such as most elements' outer s, or in no orbital, as between the atoms. Most metals' empty p shells aren't projected on, so their neighbours' counts and shares take in part of that weight.", "The empty d shell of Cs isn't projected on, so the other atoms' shares take in part of that weight.", "These states are calculated without spin–orbit coupling, which would split Cs 5p and Sb 5p."], "caution": "The crystal's structure or ground state is in some doubt; see the notes after the results.", "structure": {"cell": {"a": 16.713, "b": 4.261, "c": 7.396, "beta": 115.26}, "sites": [["Cs", "4i", 0.1236, 0, 0.4956], ["Sb", "4i", 0.1893, 0, 0.0612], ["Sb", "4i", 0.4407, 0, 0.0991]], "relaxed_in": "r²SCAN+rVV10", "starting_structure": "a calculated one from the Alexandria database"}, "values": {"filled_shells": {"Cs 5p": {"electrons_per_atom": 6.0, "centre_eV": -9.99, "lower_mark_eV": -10.5, "upper_mark_eV": -9.6}, "Sb 5s": {"electrons_per_atom": 1.8, "centre_eV": -9.25, "lower_mark_eV": -11.5, "upper_mark_eV": -5.0}, "Sb 5p": {"electrons_per_atom": 3.5, "centre_eV": -2.68, "lower_mark_eV": -6.9, "upper_mark_eV": -0.8}}, "shares_within_0.3_eV_of_the_valence_band_top_percent": {"Sb 5p": 82, "Sb 5s": 9, "the rest": 8}, "shares_within_0.3_eV_of_the_conduction_band_bottom_percent": {"Sb 5p": 76, "Sb 5s": 13, "the rest": 11}, "shares_of_the_highest_filled_state_percent": {"Sb 5p": 83, "Sb 5s": 10, "the rest": 7}, "shares_of_the_lowest_empty_state_percent": {"Sb 5p": 77, "Sb 5s": 15, "the rest": 8}}, "ground_state": {"method": "r²SCAN+rVV10", "program": "our DFT code", "energy_above_hull_meV_per_atom": 39, "magnetic_order": "none"}, "notes_on_the_results": {"notes": ["The highest energy at which Cs 5p holds most of the states is −9.54 eV, with no empty range between that and the next filled states.", "The remaining notes are on the crystal's structure and ground state.", "The crystal lies 39 meV per atom above another structure of this formula, one built by analogy with a form of RbSb₂, in space group C2/m too but with its atoms arranged differently.", "In r²SCAN+rVV10, a gap as narrow as this crystal's is often half the real one, or less."]}, "run_times": {"this_property": ["Our DFT code, r²SCAN+rVV10 single point with density of states (6 atoms, 245 k-points, 1,764-point k-mesh for the density of states): 21 s on 16 vCPUs (AMD EPYC)."]}}